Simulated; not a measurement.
{"formula": "SrCuNb2O6F", "space_group": "I-4m2", "property": "Bader charges", "method": {"name": "r²SCAN, with Bader's analysis of the density", "program": "our DFT code", "known_error": "In our tests on over 100 crystals, our DFT code's and VASP's mean charges of an element differed by 0.01 e in the median, and by about 0.3 e at most, in perchlorates, where our DFT code's match a calculation with all the electrons."}, "notes": ["Sites are numbered by element in the order of the structure's list, and are given only where an element's atoms differ by 0.05 e or more.", "A Bader charge is not an oxidation state: in a salt it's usually smaller, and in an alloy it also counts how the atoms share the space.", "Our own script averages the atoms' charges, and gives any maximum of the density on a bond between two like atoms of a non-metal or metalloid to those atoms.", "The remaining notes are on the crystal's structure and ground state.", "r²SCAN binds monovalent Cu in oxides too weakly against divalent Cu and the metal, by about 0.1 eV for each Cu atom in our test against measurement. So it makes Cu₂O unstable against CuO and Cu, though the real one is stable.", "r²SCAN puts Cu's and Ag's filled d levels too high, so such a compound's gap is typically 0.8 to 1.5 eV too narrow, and can close."], "values": {"mean_charges_e": {"Sr": 1.68, "Cu": 0.84, "Nb": 2.81, "O": -1.21, "F": -0.86}, "charges_of_unlike_sites_e": {"O1": -1.1, "O2": -1.28, "O3": -1.26}, "mean_basin_volumes_Å3": {"Sr": 15.2, "Cu": 13.8, "Nb": 9.7, "O": 14.3, "F": 11.3}}, "structure": {"cell": {"a": 3.817, "c": 19.97}, "sites": [["Sr", "2a", 0, 0, 0], ["Cu", "2c", 0, 0.5, 0.25], ["Nb", "4e", 0, 0, 0.3779], ["O", "4e", 0, 0, 0.2879], ["O", "4f", 0, 0.5, 0.0934], ["O", "4f", 0, 0.5, 0.5965], ["F", "2b", 0, 0, 0.5]], "relaxed_in": "r²SCAN", "starting_structure": "a calculated one from the Materials Project"}, "ground_state": {"method": "r²SCAN", "program": "our DFT code", "energy_above_hull_meV_per_atom": 60, "magnetic_order": "none"}, "run_times": {"this_property": ["Our DFT code, r²SCAN single point with Bader charges (11 atoms, 256 k-points): 21 s on 4 vCPUs (AMD EPYC)."]}}